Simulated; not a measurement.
{"formula": "BaLa2O4", "space_group": "Pnma", "property": "core-level shift in X-ray photoemission", "of": {"line": "Ba 3d", "reference": "barium, in space group 229"}, "method": {"name": "r²SCAN without spin–orbit coupling, with a core electron taken out of one atom in a supercell of 84 atoms, and the valence electrons relaxed (ΔSCF). Our own script subtracts the reference crystal's result", "program": "VASP 6.6.1, with our DFT code and pydefect 0.10.1 for a charged supercell's images", "known_error": "In our tests on 16 lines of oxides with a gap, 11 shifts were 0.4 to 1.5 eV above the measured ones, by 1.1 on average, and the others, which were Ti's and those of the narrow-gap Bi₂O₂Se, were up to 0.8 below them."}, "notes": ["The hole leaves the supercell charged. The screening part includes a correction of +0.42 eV for its periodic images, with the electrons' permittivity of 4.1 to 4.3 that our DFT code gives in r²SCAN.", "Counted from the valence band's top, as the known error's measurements of such crystals are too, a shift tells as much of that top as of the atom's charge. Counted from the Fermi level, as most spectra are, the line would lie higher by up to that top's real distance from the conduction band. The top is r²SCAN's, whose error differs between kinds of state, so a small shift between two crystals with unlike tops may be the functional's.", "A positive shift is a higher binding energy than the reference's. The initial-state part is from the level's depth in the ground state, and the screening part is positive where the hole is screened less well than in the reference. Satellites, vibrations and surfaces are left out.", "The level's depth is from the crystal's own cell, and the screening part from two runs of the supercell with the same settings, with the hole and without. There the hole's atom is a species of its own, and the others may have softer PAW files.", "The reference was calculated at its measured structure.", "The remaining notes are on the crystal's structure and ground state.", "The gap in r²SCAN is typically 20 to 30% too narrow, by our tests."], "caution": "The crystal's structure or ground state is in some doubt; see the notes after the results.", "structure": {"cell": {"a": 10.715, "b": 3.703, "c": 12.652}, "sites": [["Ba", "4c", 0.2508, 0.25, 0.1456], ["La", "4c", 0.0733, 0.25, 0.8851], ["La", "4c", 0.0844, 0.25, 0.3886], ["O", "4c", 0.0684, 0.25, 0.5778], ["O", "4c", 0.2852, 0.25, 0.8219], ["O", "4c", 0.3726, 0.25, 0.5164], ["O", "4c", 0.4915, 0.25, 0.2837]], "relaxed_in": "r²SCAN", "starting_structure": "a calculated one from the Materials Project"}, "values": {"binding_energy_from_the_valence_band_top_eV": 778.32, "binding_energy_shift_eV": -2.18, "initial_state_part_eV": -3.87, "screening_part_eV": 1.69, "counted_from": "the valence band's top", "reference_counted_from": "the Fermi level"}, "ground_state": {"method": "r²SCAN", "program": "our DFT code", "energy_above_hull_meV_per_atom": 0, "magnetic_order": "none"}, "notes_on_the_results": {"notes": ["The remaining notes are on the crystal's structure and ground state.", "Learned potentials relaxed some other structures of this formula and put them higher, and DFT didn't calculate them, so one may still be lower."]}, "run_times": {"this_property": ["Our DFT code, r²SCAN DFPT permittivity and Born charges with their ground state (28 atoms, 20 k-points, further k-points of its own for the field's response): 27 s on 16 vCPUs (AMD EPYC).", "pydefect, image-charge correction: 2 s on 4 vCPUs (Intel Xeon).", "Its runs, timed or not, include those on its reference."]}}